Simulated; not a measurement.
{"formula": "ZrS3", "space_group": "P2_1/m", "property": "band gap under pressure", "method": {"name": "r²SCAN+rVV10, from cells of slightly less and more volume with the shape and atoms relaxed, at 0 K", "program": "dft", "known_error": "In our tests of r²SCAN on nine mostly stiff crystals without moments, the gap's dE/d ln V was on average 1.0 eV from the measured one and its dE/dP 7 meV per GPa, though a soft crystal's error per GPa can be many times that."}, "notes": ["Its molecules, chains or layers are only weakly bound to one another, so the modulus, and any slope per GPa, is rough.", "The remaining notes are on the crystal's structure and ground state.", "The gap in r²SCAN+rVV10 is typically 20 to 30% too narrow, by our tests."], "caution": "Some of these results are doubtful; see the notes after them.", "structure": {"cell": {"a": 5.147, "b": 3.637, "c": 9.014, "beta": 97.38}, "sites": [["Zr", "2e", 0.2153, 0.25, 0.3453], ["S", "2e", 0.0274, 0.25, 0.8284], ["S", "2e", 0.626, 0.25, 0.8316], ["S", "2e", 0.7375, 0.25, 0.4456]], "relaxed_in": "r²SCAN+rVV10", "starting_structure": "a calculated one from the Materials Project"}, "values": {"gap_slope_with_pressure_meV_per_GPa": -24.8, "gap_slope_with_log_volume_eV": 0.94, "least_direct_gap_slope_with_log_volume_eV": -0.38, "hydrostatic_bulk_modulus_GPa": 37.9}, "ground_state": {"method": "r²SCAN+rVV10", "program": "dft", "energy_above_hull_meV_per_atom": 0, "band_gap_eV": 1.44, "magnetic_order": "none"}, "notes_on_the_results": {"notes": ["With 2% less and more volume (steps of 0.02 in ln V), and the shape and atoms relaxed, the pressure changes by +0.85 and −0.67 GPa, which is a bulk modulus of 37.9 GPa. Each 1% of volume changes a by 0.24%, b by 0.12% and c by 0.65%, and the angles too.", "The r²SCAN+rVV10 gap changes by −16 meV when squeezed and by +21 meV when stretched, so dE/d ln V is 0.94 eV and dE/dP is −24.8 meV per GPa.", "The least direct gap changes by +5 meV when squeezed and by −11 meV when stretched, so its dE/d ln V is −0.38 eV and its dE/dP is 10.1 meV per GPa. The two sides differ, so that slope is rough.", "A slope of under 1 eV in the volume is within the method's error, so even its sign is unsure."]}, "run_times": {"this_property": ["r²SCAN+rVV10 relaxation in a fixed cell, 7 runs (8 atoms, 210 k-points): from 11 s (1 step) to 27 s (5 steps) on 16 vCPUs, summing to 2.0 min.", "r²SCAN+rVV10 single point with band energies, 3 runs (8 atoms, 60 k-points, bands at 58 k-points): 7 to 16 s each on 4 vCPUs (AMD EPYC), summing to 31 s.", "Together these used 34 vCPU-minutes."]}}